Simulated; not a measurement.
{"formula": "V4OF11", "space_group": "P1", "property": "magnetic ground state among collinear orders", "method": {"name": "r²SCAN+U (U = 1 eV on V)", "program": "dft", "known_error": "On oxides and halides with a U in our tests, it told rightly whether a magnet has a net moment or is an antiferromagnet in 158 of 184, missed measured ordered moments by 0.3 μB on average, and gave an order to 10 of 11 that really have none. Its competing phases and elements may have used any of our builds. Put on one zero, their energies agreed within 0.13 meV per atom in nine of ten, but about one magnetic run in fifty ended in another state."}, "notes": ["The moments are spins alone, and a site's is that within a sphere whose radius is about 0.4 of its atom's shortest bond.", "A label such as V1 counts that element's sites, in the structure's order.", "In our tests on five chlorides and bromides, the gap in r²SCAN with a U was up to 1.5 eV too narrow. We have tested no fluoride, whose gap may be several eV too narrow."], "caution": "Some of these results are doubtful; see the notes after them.", "structure": {"cell": {"a": 5.057, "b": 5.359, "c": 7.389, "alpha": 93.28, "beta": 90.02, "gamma": 90.48}, "sites": [["V", "1a", 0, 0, 0], ["V", "1a", -0.0017, 0.0002, 0.5007], ["V", "1a", 0.4717, 0.4816, 0.506], ["V", "1a", 0.5008, 0.5011, 0.0008], ["O", "1a", 0.222, 0.2933, 0.545], ["F", "1a", 0.108, 0.9891, 0.2499], ["F", "1a", 0.1914, 0.6834, 0.9418], ["F", "1a", 0.296, 0.7971, 0.5584], ["F", "1a", 0.3099, 0.1828, 0.9425], ["F", "1a", 0.389, 0.5013, 0.2496], ["F", "1a", 0.6133, 0.5055, 0.7508], ["F", "1a", 0.689, 0.8199, 0.057], ["F", "1a", 0.7057, 0.2017, 0.4402], ["F", "1a", 0.7839, 0.6939, 0.4513], ["F", "1a", 0.81, 0.3177, 0.0568], ["F", "1a", 0.887, 0.0044, 0.7498]], "relaxed_in": "r²SCAN+U (U = 1 eV on V)", "starting_structure": "a calculated one from the Materials Project"}, "values": {"magnetic_order": "ferromagnetic", "kind_of_order_is_decided_in_this_method": true, "net_moment_μB_per_formula_unit": 7.0, "magnetisation_T": 0.41, "site_moments_μB": {"V1": 1.53, "V2": 1.45, "V3": 0.89, "V4": 1.54, "O": -0.18}, "list_of_orders": [{"order": "parallel spins", "energy_meV_per_magnetic_atom": 0}, {"order": "spins opposed in none of the V2–V3 pairs at 3.50 Å, none of the V3–V4 pairs at 3.65 Å, none of the V1–V4 pairs at 3.67 Å and half of the V1–V2 pairs at 3.69 Å", "energy_meV_per_magnetic_atom": 2.2}, {"order": "spins opposed in none of the V2–V3 pairs at 3.50 Å, all of the V3–V4 pairs at 3.65 Å, none of the V1–V4 pairs at 3.67 Å and half of the V1–V2 pairs at 3.69 Å", "energy_meV_per_magnetic_atom": 2.5}, {"order": "spins opposed in all of the V2–V3 pairs at 3.50 Å, all of the V3–V4 pairs at 3.65 Å, all of the V1–V4 pairs at 3.67 Å and all of the V1–V2 pairs at 3.69 Å", "energy_meV_per_magnetic_atom": 37}]}, "ground_state": {"method": "r²SCAN+U", "program": "dft", "energy_above_hull_meV_per_atom": 1}, "notes_on_the_results": {"notes": ["By their coarse meshes of k-points, the list's energies can be several meV off.", "The pairs that O or F bridges at over 140° are V–O–V at 3.50 Å (155°); and V–F–V at 3.65 to 3.84 Å (141 to 150°).", "This is the lowest state found from 37 collinear starts. The list's distances and energies, per V, are from rougher runs with fewer k-points, on the structure relaxed from parallel spins. With the full k-points, and relaxed only where that promised a gain, the best other state lies 2.2 meV per V higher. The list leaves out further states, from +4.0 up.", "The electrons with a U may settle in several states, and this is the lowest that a search found in this cell."]}}